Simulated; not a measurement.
{"formula": "Nb4Fe2N", "space_group": "Fd-3m", "property": "surface energy and work function", "of": {"face": "(1 1 0)", "terminations": ["half a plane of Fe, with 2 Nb at 0.18 Å beneath it as cut", "half a plane of Fe, with Nb3Fe2N at 1.35 Å beneath it as cut"]}, "method": {"name": "r²SCAN on a slab", "program": "dft", "known_error": "In our r²SCAN tests on four faces of Fe and Ni, work functions were 0.25 to 1.0 eV too low, and Fe's mean surface energy matched measurement; other magnets' are untested."}, "notes": ["The slab was started in the crystal's magnetic order, and no other was tried at the face.", "The surface stress is rough: in our test on one face of a metal, it went from 0.8 to 1.9 N/m with the mesh and the thickness.", "The moments are sizes, for each element's outermost atoms, however deep those lie. Each is within a sphere whose radius is about 0.4 of its atom's shortest bond, so a change in that bond at the face changes the value by that alone.", "The cut leaves half of one plane on each side, and a face that ends in a whole plane can have very different values.", "The cut breaks 26.9 Nb–Nb (3.04 to 3.11 Å), 23.8 Nb–Fe (2.52 to 3.05 Å), 6.2 Nb–N (2.18 Å) and 3.1 Fe–Fe (2.69 Å) bonds per nm², for the two new faces together.", "The slab's two sides differ, so its energy and stress are their means, and any pair of numbers is in the order of the terminations.", "The slab is bare and stoichiometric. A learned potential (PET-OMat) chose its cut and starting positions, from which r²SCAN relaxed it, with its middle held. A reconstruction may have been missed, and no other thickness was tried.", "The remaining notes are on the crystal's structure and ground state.", "r²SCAN can give a metal moments that are too large, or that the real one lacks, and can choose the wrong order."], "values": {"mean_surface_energy_J_per_m2": 2.69, "work_function_eV": [3.81, 4.02], "mean_tensile_surface_stress_averaged_over_directions_N_per_m": 2.6, "outer_atoms_move_out_from_slab_middle_A": [{"Fe": -0.12}, {"Fe": -0.17}], "moment_within_spheres_of_topmost_atoms_μB": [{"Fe": 2.78}, {"Fe": 2.97}], "their_moment_within_spheres_in_the_crystal_μB": [{"Fe": 2.53}, {"Fe": 2.53}]}, "structure": {"origin_choice": 2, "cell": {"a": 11.687}, "sites": [["Nb", "16c", 0, 0, 0], ["Nb", "48f", 0.4403, 0.125, 0.125], ["Fe", "32e", 0.2065, 0.2065, 0.2065], ["N", "16d", 0.5, 0.5, 0.5]], "relaxed_in": "r²SCAN", "starting_structure": "a calculated one from the Materials Project", "slab": {"atoms": 84, "thickness_A": 12.4, "surface_cell": {"a": 8.26, "b": 11.69, "gamma": 90.0}}}, "ground_state": {"method": "r²SCAN", "program": "dft", "energy_above_hull_meV_per_atom": 0, "magnetic_order": "ferromagnetic"}, "notes_on_the_results": {"notes": ["Another cut of this face gives 2.7 J/m², as the mean of its two sides."]}, "run_times": {"this_property": ["The learned potential PET-OMat, first guess at the structure, which DFT may not use (28 atoms): 7 s on 4 vCPUs (Intel Xeon).", "The learned potential PET-OMat, screening and relaxations of candidate slabs, 3 runs (at most 96 atoms): from 71 s (1 face) to 3.0 min (4 faces) on 16 vCPUs, summing to 5.6 min.", "r²SCAN relaxation in a fixed cell, 5 runs (spin-polarised, cell with vacuum): from 2.4 min (56 atoms, 25 k-points, 7 steps) to 12 min (84 atoms, 20 k-points, 6 steps) on 16 vCPUs (AMD EPYC), summing to 32 min.", "r²SCAN single point, 8 runs (spin-polarised): from 2.2 min (28 atoms, 490 k-points) to 11 min (84 atoms, 35 k-points, cell with vacuum) on 16 vCPUs, summing to 35 min.", "Together these used 19 vCPU-hours.", "These runs were for 5 cuts of its faces together."]}}